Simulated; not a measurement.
{"subject": "A step of wet etching: the In–P bond of InCl₂(H₂O)–PH₂, attacked in water by OH⁻, with 3 further water molecules", "context": "The cluster is a free molecule that stands for one site of InP, with no lattice to hold it. A metal starts with at most four neighbours here, fewer than it has in many solids, and so may react far more easily than its film. Its levels include its uptake of water, which is taken to be fast, so they aren't like for like with a nonmetal's. It can take up only the case's own few waters, which it shares with any second metal, so it may still have too few. The etchant is met in TMAH, KOH and ammonia baths. Clusters and etchants are crossed systematically, so this needn't be a workable etch, and one step's rate isn't a film's etch rate.", "cluster_smiles": "[OH2]->[In:1]([Cl])([Cl])[PH2:2]", "etchant_smiles": "[OH-:3]", "numbered_atoms": "1 is the centre, 2 leaves it, and 3 or an atom like it attacks. Protons on N, O, S and halogens are free to move, so the names are of the starting forms.", "total_charge": -1, "method": {"search": "A learned potential (OrbMol-v2), with a correction for the solvent that we fitted to DFT, searched at random for the complexes, intermediates and saddles, with protons passing directly or by way of the other molecules. It kept only paths on which the named etchant breaks the named bond, though a water may bind the centre too, and which leave the cluster's other bonds whole. So an attack by another of the molecules, on another bond or on a capping group may be faster. Most of that search ran on a quicker network that we taught to copy the potential, which then refined the lowest. A second search tried more of the waters on each metal, and other ways of sharing them and their protons, at the minima and saddles of the likelier paths, and a third did so again at those that then seemed to decide the barrier. DFT converged those that seemed clearly lower, and ωB97M-V chose among them. B3LYP-D4 binds each of a metal's ligands about 10 kJ/mol more weakly than ωB97M-V. That, and its liking for H₃O⁺, were then allowed for in choosing those forms, the paths and the side wells. All structures are closed shells, so no path by way of radicals, or of the solid's own electrons and holes, was searched.", "structures_and_vibrations": "B3LYP-D4 in PySCF, in a C-PCM continuum of water with SMD's radii (but at least 2 Å for metals), then converged the lowest candidates, followed each saddle downhill to both its ends by relaxations in short steps, and gave the vibrations, by differences of its forces. Its basis is def2-SVP on H to F, and def2-TZVP on heavier atoms without the main groups' f functions, with diffuse functions on N, chalcogens and halogens. Every structure, vibration and energy here is from DFT or beyond. ", "energies": "Final energies are single points by PySCF, in the def2-TZVPD basis with density fitting, in SMD's continuum of water at 25 °C, with SMD18's radii for Br and I and at least 2 Å for each metal. Elements past Kr have def2's scalar-relativistic core potentials, and there is no other relativity, no spin–orbit coupling and no counterpoise correction. The second continuum is C-PCM, with 1.2 times the van der Waals radii (1.32 Å for H, and at least 2.4 Å for metals) and no surface tensions. The values in a vacuum are on the same structures. There most ions with two or more negative charges don't bind their last electrons, which only the basis holds in. CCSD(T) is a composite estimate of its basis limit in a vacuum, with ωB97M-V's solvation energy added: Hartree–Fock in quadruple zeta, MP2's correlation extrapolated from triple and quadruple zeta (both by PySCF), and Psi4's DLPNO-CCSD(T) less its local MP2 in triple zeta, with its normal cut-offs, but for a tight one on pairs and looser ones on triples. The bases are jun-cc-pV(n+d)Z for H, B to F and Al to Cl, cc-pwCVnZ for the d block, and aug-cc-pwCVnZ less its highest diffuse shell for the heavier p block, with core potentials from Cu on. The d block's outer cores and the heavier p block's d shells are correlated, and other cores are frozen. On 14 small reactions of ours, the local approximation was 0.014 eV (0.6% of their mean size) from canonical CCSD(T) on average, and at most 0.04 eV (3%), and bound every complex a little too weakly.", "charges_and_bond_orders": "Charges, Wiberg's bond orders (both in intrinsic atomic orbitals) and frontier levels are ωB97M-V's in SMD. Atoms are numbered by their lines in that point's own structure, and angles are in degrees.", "free_energies": "A free energy adds to each method's energy the zero-point and thermal terms of a rigid rotor and harmonic oscillator, with Grimme's free-rotor entropy for soft modes, at 1 mol/L. Each state is the lowest arrangement that was found for it, with no symmetry number or entropy of conformers, so values are for one bond. Changes of conformer and of hydrogen bonds, the moves of protons away from an intermediate's centre or within the reactants' and products' complexes, and a metal's uptake of water are all taken to be fast.", "barriers_and_rates": "The barrier is the largest rise in free energy along the path, from the separate reactants, their complex, or any intermediate that is reached before that rise's top. B3LYP-D4, with estimated thermal terms, judges which minima off the path are so reached. But where such a minimum seemed deep enough to raise the barrier, and its way in lay within about 30 kJ/mol of that top, ωB97M-V at 25 °C settles it for all methods. Every method's barrier is along the path that is lowest by ωB97M-V, which needn't be its own lowest. Rates are Eyring's, with no tunnelling or recrossing. The continuum is that of pure water at 25 °C at every temperature, which is a rough stand-in for a hot or concentrated bath, and its own entropy is counted in the energy. Bringing molecules together costs a gas's entropy here, so a barrier from the separate reactants probably grows too fast with temperature, by roughly 15 kJ/mol in 100 K, and these rates give no reliable activation energy."}, "known_errors": "These calculations missed their check against measurements, in every method. On 31 measured rates of molecules in water, ωB97M-V's barriers are 13 kJ/mol (17%) off on average, which is over a hundredfold in rate. It orders 49 of 53 clearly different pairs of molecules' rates rightly, but its differences are about as far off as the measured ones are large. Against 19 etch rates of Si, Ge and their compounds, each taken as one site's barrier, it's 27 kJ/mol (30%) off, and orders only 16 of 21 clear pairs rightly, so it doesn't predict selectivities. Its 22 activation energies are 30 kJ/mol (51%) too low on average. No molecule tested an oxidation, fluoride's attack on Si, or any bond of Si or Ge but Si–O, and nothing tested HfO₂, ZrO₂, a low-k film or any III–V compound but AlN. For metals, ωB97M-V's barriers are 15 kJ/mol (29%) too low on average for eight exchanges on dissolved Al and Ga. Against nine etch rates of metals' oxides they are 44 (54%) too low, and order only 8 of 14 clear pairs rightly. Water's own path also runs in such a bath, so a barrier above water's doesn't mean that this etchant slows the step. In our own tests, three new searches in place of the one, with an earlier and less thorough way of following them up, moved 102 barriers by 4 kJ/mol (6%) on average, 13 of them by over 10, and by at most 26. Converging and vibrating the structures again in a triple-zeta basis on every atom moved 21 smaller cases' barriers by 1.2 kJ/mol (1.4%) on average, and by at most 4. The forces leave out the grid's response. Adding it, on a finer grid, moved 34 structures' free energies by 0.3 kJ/mol on average (0.4% of a typical barrier), and by at most 3.", "separate_reactants": {"about": "The zero of every level is the cluster alone at 1 mol/L, and the etchant together with its waters at 1 mol/L, each in the continuum. Its metal has taken up no more water there, so the other levels include any that it then binds.", "cluster": {"centre": "In2", "centre's_charge": 1.11, "centre's_neighbours": [{"atoms": "In2–P3", "group": "PH₂, which leaves", "length_ang": 2.5, "bond_order": 0.93, "charge": -0.23}, {"atoms": "In2–O1", "group": "OH₂", "length_ang": 2.284, "bond_order": 0.26, "charge": -0.72, "hydrogen_bonds_accepted": 0, "angle_from_the_leaving_atom": 105}, {"atoms": "In2–Cl4", "group": "Cl", "length_ang": 2.434, "bond_order": 0.69, "charge": -0.54, "hydrogen_bonds_accepted": 0, "angle_from_the_leaving_atom": 123}, {"atoms": "In2–Cl5", "group": "Cl", "length_ang": 2.432, "bond_order": 0.68, "charge": -0.54, "hydrogen_bonds_accepted": 0, "angle_from_the_leaving_atom": 124}], "highest_filled_eV": -9.308, "lowest_empty_eV": 0.065}, "etchant_with_its_waters": {"molecules": "OH⁻ + 3 H₂O", "highest_filled_eV": -9.85}}, "mechanism": "hydrolysis, in which the metal's uptake of water isn't counted as a step of its own", "lowest_path_found": [{"point": "the reactants' complex", "molecules": "InH₃POCl₂⁻ + 4 H₂O", "free_energy_at_25_C_kJ_per_mol": {"ωB97M-V": -40.3, "PBE0-D3(BJ)": -40.4, "r²SCAN-D4": -40.9, "LC-ωPBE-D3(BJ)": -38.9, "ωB97M-V in C-PCM": -57.9}, "energy_without_thermal_terms_by_ωB97M-V_kJ_per_mol": -115.5, "centre": "In2", "centre's_charge": 1.08, "centre's_neighbours": [{"atoms": "In2–P5", "group": "PH₂, which leaves", "length_ang": 2.513, "bond_order": 0.89, "charge": -0.27}, {"atoms": "In2–Cl3", "group": "Cl", "length_ang": 2.485, "bond_order": 0.62, "charge": -0.55, "hydrogen_bonds_accepted": 1, "angle_from_the_leaving_atom": 116}, {"atoms": "In2–Cl4", "group": "Cl", "length_ang": 2.462, "bond_order": 0.66, "charge": -0.55, "hydrogen_bonds_accepted": 0, "angle_from_the_leaving_atom": 119}, {"atoms": "In2–O8", "group": "OH", "length_ang": 2.105, "bond_order": 0.46, "charge": -0.91, "hydrogen_bonds_accepted": 2, "angle_from_the_leaving_atom": 113}]}, {"point": "saddle 1", "what": "Between the two ends of its descents, H15 moves from O7 to O9, H18 moves from O1 to O7 and H20 moves from O9 to P5.", "unstable_mode_per_cm": "1174i", "that_mode_mostly_changes": ["O9–H20", "P5–H20"], "free_energy_at_25_C_kJ_per_mol": {"ωB97M-V": 61.3, "PBE0-D3(BJ)": 54.9, "r²SCAN-D4": 41.9, "LC-ωPBE-D3(BJ)": 52.0, "ωB97M-V in C-PCM": 39.4}, "energy_without_thermal_terms_by_ωB97M-V_kJ_per_mol": -6.1, "centre": "In2", "centre's_charge": 1.19, "centre's_neighbours": [{"atoms": "In2–P5", "group": "PH₃, which leaves", "length_ang": 2.55, "bond_order": 0.67, "charge": -0.07}, {"atoms": "In2–O1", "group": "OH", "length_ang": 2.113, "bond_order": 0.46, "charge": -0.96, "hydrogen_bonds_accepted": 1, "angle_from_the_leaving_atom": 113}, {"atoms": "In2–Cl3", "group": "Cl", "length_ang": 2.755, "bond_order": 0.37, "charge": -0.66, "hydrogen_bonds_accepted": 1, "angle_from_the_leaving_atom": 86}, {"atoms": "In2–Cl4", "group": "Cl", "length_ang": 2.546, "bond_order": 0.55, "charge": -0.63, "hydrogen_bonds_accepted": 0, "angle_from_the_leaving_atom": 97}, {"atoms": "In2–O8", "group": "OH", "length_ang": 2.082, "bond_order": 0.55, "charge": -1.01, "hydrogen_bonds_accepted": 0, "angle_from_the_leaving_atom": 129}], "other_changing_bonds": [{"atoms": "P5–H20", "length_ang": 1.655, "bond_order": 0.58}, {"atoms": "O9–H20", "length_ang": 1.298, "bond_order": 0.34}]}, {"point": "intermediate 1", "what": "an intermediate with the bond whole, and no new group other than water on the metal", "molecules": "InH₅PO₂Cl₂⁻ + 3 H₂O", "free_energy_at_25_C_kJ_per_mol": {"ωB97M-V": -8.7, "PBE0-D3(BJ)": 2.1, "r²SCAN-D4": -10.1, "LC-ωPBE-D3(BJ)": -15.4, "ωB97M-V in C-PCM": -29.6}, "energy_without_thermal_terms_by_ωB97M-V_kJ_per_mol": -73.0, "centre": "In2", "centre's_charge": 1.23, "centre's_neighbours": [{"atoms": "In2–P5", "group": "PH₃, which leaves", "length_ang": 2.815, "bond_order": 0.39, "charge": 0.18}, {"atoms": "In2–O1", "group": "OH", "length_ang": 2.099, "bond_order": 0.47, "charge": -0.91, "hydrogen_bonds_accepted": 2, "angle_from_the_leaving_atom": 83}, {"atoms": "In2–Cl3", "group": "Cl", "length_ang": 2.514, "bond_order": 0.6, "charge": -0.59, "hydrogen_bonds_accepted": 0, "angle_from_the_leaving_atom": 174}, {"atoms": "In2–Cl4", "group": "Cl", "length_ang": 2.454, "bond_order": 0.65, "charge": -0.55, "hydrogen_bonds_accepted": 0, "angle_from_the_leaving_atom": 88}, {"atoms": "In2–O8", "group": "OH", "length_ang": 2.092, "bond_order": 0.5, "charge": -0.95, "hydrogen_bonds_accepted": 1, "angle_from_the_leaving_atom": 83}]}, {"point": "saddle 2", "what": "Between the two ends of its descents, In2–P5 breaks.", "unstable_mode_per_cm": "33i", "that_mode_mostly_changes": ["In2–P5"], "free_energy_at_25_C_kJ_per_mol": {"ωB97M-V": -13.0, "PBE0-D3(BJ)": 8.1, "r²SCAN-D4": -12.7, "LC-ωPBE-D3(BJ)": -9.0, "ωB97M-V in C-PCM": -40.8}, "energy_without_thermal_terms_by_ωB97M-V_kJ_per_mol": -82.3, "note": "By ωB97M-V, with the thermal terms, it lies under a neighbouring minimum, and so is no barrier from that side.", "centre": "In2", "centre's_charge": 1.28, "centre's_neighbours": [{"atoms": "In2–P5", "group": "PH₃, which leaves", "length_ang": 3.692, "bond_order": 0.1, "charge": 0.07}, {"atoms": "In2–O1", "group": "OH₂", "length_ang": 2.33, "bond_order": 0.25, "charge": -0.76, "hydrogen_bonds_accepted": 0, "angle_from_the_leaving_atom": 77}, {"atoms": "In2–Cl3", "group": "Cl", "length_ang": 2.531, "bond_order": 0.58, "charge": -0.61, "hydrogen_bonds_accepted": 0, "angle_from_the_leaving_atom": 90}, {"atoms": "In2–Cl4", "group": "Cl", "length_ang": 2.456, "bond_order": 0.65, "charge": -0.57, "hydrogen_bonds_accepted": 0, "angle_from_the_leaving_atom": 168}, {"atoms": "In2–O6", "group": "OH", "length_ang": 2.093, "bond_order": 0.49, "charge": -0.94, "hydrogen_bonds_accepted": 1, "angle_from_the_leaving_atom": 69}, {"atoms": "In2–O9", "group": "OH", "length_ang": 2.095, "bond_order": 0.49, "charge": -0.95, "hydrogen_bonds_accepted": 1, "angle_from_the_leaving_atom": 77}]}, {"point": "the products' complex", "molecules": "InH₄O₃Cl₂⁻ + H₃P + 2 H₂O", "free_energy_at_25_C_kJ_per_mol": {"ωB97M-V": -19.6, "PBE0-D3(BJ)": 1.1, "r²SCAN-D4": -19.1, "LC-ωPBE-D3(BJ)": -16.0, "ωB97M-V in C-PCM": -44.8}, "energy_without_thermal_terms_by_ωB97M-V_kJ_per_mol": -83.3, "centre": "In2", "centre's_charge": 1.31, "centre's_neighbours": [{"atoms": "In2–P5", "group": "PH₃, which leaves", "length_ang": 4.048, "bond_order": 0, "charge": 0.04}, {"atoms": "In2–O1", "group": "OH₂", "length_ang": 2.336, "bond_order": 0.25, "charge": -0.76, "hydrogen_bonds_accepted": 0}, {"atoms": "In2–Cl3", "group": "Cl", "length_ang": 2.534, "bond_order": 0.58, "charge": -0.61, "hydrogen_bonds_accepted": 0}, {"atoms": "In2–Cl4", "group": "Cl", "length_ang": 2.448, "bond_order": 0.67, "charge": -0.56, "hydrogen_bonds_accepted": 0}, {"atoms": "In2–O6", "group": "OH", "length_ang": 2.092, "bond_order": 0.5, "charge": -0.95, "hydrogen_bonds_accepted": 1}, {"atoms": "In2–O8", "group": "OH", "length_ang": 2.09, "bond_order": 0.5, "charge": -0.94, "hydrogen_bonds_accepted": 1}]}], "barrier": {"at_25_C_kJ_per_mol": {"ωB97M-V": 101.6, "PBE0-D3(BJ)": 95.3, "r²SCAN-D4": 82.7, "LC-ωPBE-D3(BJ)": 90.9, "ωB97M-V in C-PCM": 97.3}, "range_over_the_methods_kJ_per_mol": 18.9, "that_range_as_percent_of_ωB97M-V's_barrier": 19, "by_ωB97M-V_it_runs": "from the reactants' complex to saddle 1", "its_parts_by_ωB97M-V_kJ_per_mol": {"energy_in_a_vacuum": 163.1, "the_continuum": -53.7, "zero_point_energy": -12.2, "thermal_enthalpy": -3.7, "minus_T_times_entropy": 8.2}, "the_same_rise_by_the_structures'_B3LYP-D4_kJ_per_mol": 99.8}, "rates": [{"celsius": 25, "barrier_by_ωB97M-V_kJ_per_mol": 101.6, "log10_of_the_rate_per_second_with_1_mol_per_L_of_etchant": {"ωB97M-V": -5.0, "PBE0-D3(BJ)": -3.9, "r²SCAN-D4": -1.7, "LC-ωPBE-D3(BJ)": -3.1, "ωB97M-V in C-PCM": -4.2}}, {"celsius": 80, "barrier_by_ωB97M-V_kJ_per_mol": 102.7, "log10_of_the_rate_per_second_with_1_mol_per_L_of_etchant": {"ωB97M-V": -2.3, "PBE0-D3(BJ)": -1.4, "r²SCAN-D4": 0.5, "LC-ωPBE-D3(BJ)": -0.7, "ωB97M-V in C-PCM": -1.7}}], "net_reaction": {"about": "That bond's reaction with the neutral reagent, between separate molecules in the continuum with no explicit water, each at 1 mol/L but for water, which is pure. Against eight measured equilibria, ωB97M-V's net reactions are 28 kJ/mol (109%) too favourable for the four in which HF replaces a borate's OH, and 6 (47%) off on average for the rest.", "smiles": "O + [OH2]->[In]([PH2])([Cl])[Cl] >> P + [OH][In](<-[OH2])([Cl])[Cl]", "free_energy_at_25_C_kJ_per_mol": {"ωB97M-V": 31.1, "PBE0-D3(BJ)": 42.5, "r²SCAN-D4": 32.6, "LC-ωPBE-D3(BJ)": 28.6, "CCSD(T)": 29.8, "ωB97M-V in C-PCM": 34.1}, "energy_without_thermal_terms_by_ωB97M-V_kJ_per_mol": 47.7}, "starts_in_the_search": 9925, "series": ["InCl₂(H₂O) bound to an element of group V, in which what changes is the group that leaves", "InCl₂(H₂O)–PH₂ with each etchant"], "structures_ang": {"the separate cluster": ["O -1.457 1.219 0.413", "In -0.078 -0.555 0.003", "P 2.156 0.456 -0.484", "Cl -1.442 -1.635 -1.698", "Cl -0.651 -1.696 2.074", "H -1.400 1.918 -0.262", "H -2.404 1.009 0.494", "H 2.559 -0.665 -1.261", "H 2.718 -0.049 0.721"], "the reactants' complex": ["O 0.168 2.342 1.588", "In -1.561 -0.852 0.297", "Cl -2.423 -1.888 -1.791", "Cl -3.586 -0.704 1.689", "P 0.507 -1.899 1.265", "O 1.026 1.033 -1.729", "O 0.811 -1.577 -2.627", "O -1.285 1.146 -0.307", "O 2.426 1.004 0.744", "H -0.169 2.048 2.448", "H -0.449 1.938 0.914", "H 0.312 -3.140 0.600", "H -0.130 -2.316 2.466", "H 1.636 1.025 -0.958", "H -0.129 -1.774 -2.470", "H 0.915 -0.646 -2.309", "H -2.108 1.552 -0.620", "H 0.135 1.136 -1.304", "H 1.661 1.497 1.134", "H 2.242 0.076 0.971"], "saddle 1": ["O 1.625 -0.312 -1.306", "In 1.544 -0.981 0.697", "Cl 1.468 1.701 1.322", "Cl 1.711 -3.416 -0.029", "P -0.839 -1.076 1.599", "O -1.246 2.658 0.006", "O -0.751 -0.774 -2.350", "O 3.340 -1.048 1.748", "O -2.351 0.273 -0.525", "H 1.721 0.653 -1.271", "H 3.484 -0.167 2.126", "H -1.202 -2.400 1.918", "H -0.884 -0.463 2.866", "H -0.380 2.391 0.396", "H -1.803 -0.093 -1.288", "H -0.770 -0.382 -3.236", "H -1.014 3.172 -0.783", "H 0.174 -0.586 -1.988", "H -2.005 1.201 -0.385", "H -1.820 -0.351 0.481"], "intermediate 1": ["O -1.598 -0.184 -0.812", "In 0.260 0.356 -1.624", "Cl -0.739 1.972 -3.270", "Cl 1.262 -1.213 -3.223", "P 1.256 -1.281 0.438", "O -1.849 -2.801 -0.260", "O 0.962 2.044 1.793", "O 1.566 1.759 -0.786", "O -1.624 0.946 1.700", "H -2.315 0.171 -1.360", "H -1.774 -1.830 -0.466", "H 2.564 -1.002 0.887", "H 1.390 -2.658 0.173", "H -1.878 -2.845 0.706", "H 0.589 -1.339 1.678", "H 1.225 1.956 0.830", "H 1.474 2.603 -1.255", "H 1.592 1.489 2.276", "H -0.718 1.321 1.773", "H -1.644 0.538 0.800"], "saddle 2": ["O -0.114 1.555 0.776", "In -1.041 -0.496 1.376", "Cl -1.736 -2.921 1.579", "Cl -2.237 0.523 3.264", "P 0.783 -1.279 -1.737", "O -2.242 -0.189 -0.311", "O -1.320 1.863 -1.664", "O 2.511 0.786 0.846", "O 0.901 -0.901 2.049", "H 0.869 1.454 0.717", "H -0.728 1.573 -2.374", "H 1.902 -1.818 -2.427", "H 1.095 0.071 -2.039", "H -1.725 1.020 -1.298", "H 3.047 1.239 1.513", "H -0.425 1.802 -0.131", "H -0.117 -1.440 -2.824", "H 2.028 0.057 1.339", "H -2.498 -1.043 -0.690", "H 1.046 -1.859 2.038"], "the products' complex": ["O -0.197 1.478 0.904", "In -0.806 -0.745 1.283", "Cl -1.272 -3.235 1.252", "Cl -1.791 -0.142 3.441", "P 1.408 -1.207 -2.074", "O -2.180 -0.380 -0.252", "O 2.518 1.145 0.745", "O 1.254 -1.031 1.486", "O -1.474 1.822 -1.491", "H 0.787 1.537 0.814", "H 3.006 1.492 1.507", "H 0.295 -1.901 -1.533", "H 0.880 -1.160 -3.393", "H -2.399 -1.215 -0.693", "H -2.216 2.444 -1.462", "H -0.573 1.770 0.035", "H 2.187 0.242 1.029", "H 1.487 -1.944 1.261", "H 0.926 0.077 -1.713", "H -1.841 0.953 -1.147"]}, "run_times": ["search by a learned potential (OrbMol-v2) plus a model of solvation, 5 runs (11 to 20 atoms): 147 to 984 s each on 16 vCPUs (AMD EPYC, Intel Xeon).", "convergence of saddles, with the descents to their ends, by B3LYP-D4 in C-PCM water, in PySCF, 4 runs (20 atoms): 343 to 485 s each on 8 vCPUs (AMD EPYC, Intel Xeon).", "relaxation of the lowest candidates by B3LYP-D4 in C-PCM water, in PySCF, 6 runs (20 atoms): 171 to 401 s each on 8 vCPUs (AMD EPYC, Intel Xeon).", "vibrations by B3LYP-D4 in C-PCM water, in PySCF, 7 runs (20 atoms): 404 to 537 s each on 16 vCPUs (AMD EPYC, Intel Xeon).", "def2-TZVPD single points in PySCF, in four functionals in SMD water, and in ωB97M-V also in C-PCM and a vacuum, 15 runs (3 to 20 atoms): 18 to 989 s each on 4 vCPUs (AMD EPYC, Intel Xeon).", "search by a learned potential (OrbMol-v2) plus a model of solvation, 4 runs (3 to 9 atoms): 10 to 198 s each on 4 vCPUs (AMD EPYC).", "relaxation of the lowest candidates by B3LYP-D4 in C-PCM water, in PySCF, 5 runs (3 to 11 atoms): 14 to 133 s each on 4 vCPUs (AMD EPYC, Intel Xeon).", "vibrations by B3LYP-D4 in C-PCM water, in PySCF, 5 runs (3 to 11 atoms): 7 to 212 s each on 4 vCPUs (AMD EPYC)."]}